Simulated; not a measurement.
{"formula": "HfZrV4", "space_group": "F222", "property": "magnetic moments under pressure", "method": {"name": "r²SCAN, from cells of slightly less and more volume with the shape and atoms relaxed, at 0 K", "program": "dft", "known_error": "In our tests of r²SCAN on three strongly magnetic metals, the net moment's fall with pressure was within 12% of the measured one in two of them, but three times too small in YFe₂, and in 29 crystals whose d ln m/d ln V was 1 or more, another meta-GGA found no magnetic order in half, and typically differed by a factor of two in the rest."}, "notes": ["r²SCAN can give V, Cr or Mn moments that are too large, or that the real metal lacks, and may then make it far too soft. In one test, on ten metals in which a third or more of the atoms were of those elements and had at least 1 μB, three bulk moduli were 24 to 43% below the measured ones, and the rest within 18%.", "The values leave out spin–orbit coupling.", "The remaining notes are on the crystal's structure and ground state.", "r²SCAN can give a metal moments that are too large, or that the real one lacks, and can choose the wrong order."], "caution": "The crystal's structure or ground state is in some doubt; see the notes after the results.", "values": {"log_moment_slope_with_log_volume": 3.5, "hydrostatic_bulk_modulus_GPa": 112}, "structure": {"cell": {"a": 6.838, "b": 7.723, "c": 7.737}, "sites": [["Hf", "4a", 0, 0, 0], ["Zr", "4c", 0.25, 0.25, 0.25], ["V", "16k", 0.125, 0.128, 0.6223]], "relaxed_in": "r²SCAN", "starting_structure": "a calculated one from the Materials Project"}, "ground_state": {"method": "r²SCAN", "program": "dft", "energy_above_hull_meV_per_atom": 49, "magnetic_order": "antiferromagnetic"}, "notes_on_the_results": {"notes": ["With 2% less and more volume (steps of 0.02 in ln V), and the shape and atoms relaxed, in the same magnetic order, the pressure changes by +2.27 and −2.19 GPa, which is a bulk modulus of 112 GPa. Each 1% of volume changes a by 0.13%, b by 0.43% and c by 0.44%.", "The integral of the spin density's size, which is 1.00 μB per atom, changes by −7.32% when squeezed and by +6.68% when stretched, so d ln m/d ln V is 3.50.", "The remaining notes are on the crystal's structure and ground state.", "The crystal's structure is within 0.1 Å of space group I-4m2.", "The crystal's relaxation began in space group F-43m with 6 atoms in the primitive cell, and didn't keep that symmetry.", "Against the structure on which the magnetic orders were first compared, the lowest one's relaxation strains the crystal by up to 8.1%."]}, "run_times": {"this_property": ["r²SCAN relaxation in a fixed cell, 8 runs (12 atoms, 500 k-points, spin-polarised): from 43 s (1 step) to 2.2 min (3 steps) on 16 vCPUs, summing to 11 min."]}}